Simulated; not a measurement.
{"formula": "LaY2Sb3", "space_group": "Immm", "property": "electric field gradients and quadrupole couplings", "method": {"name": "r²SCAN+rVV10", "program": "dft", "known_error": "In our tests on 74 crystals, 83 quadrupole couplings of various elements lay typically 10% from the measured ones, and within 25% four times in five, though small ones can be far off."}, "notes": ["The gradients are for atoms at rest. Vzz is the tensor's principal value of largest size. A coupling is the size of eQVzz/h, for the isotope's tabulated quadrupole moment Q (Stone, IAEA, INDC(NDS)-0833, 2021). A site's number counts its element's sites in the structure's order.", "Spin–orbit coupling is left out, which can move the gradients at and beside Sb. In our tests it moved some heavy elements' by next to nothing, and Bi's in Bi₂Se₃ by over half."], "caution": "Some of these results are doubtful; see the notes after them.", "values": {"sites": {"La": {"Vzz_1e21_V_per_m2": -2.47, "asymmetry": 0.28, "isotope": "139La", "quadrupole_coupling_size_MHz": 12.3, "highest_NQR_line_MHz": 2.62}, "Y": {"Vzz_1e21_V_per_m2": 1.22, "asymmetry": 0.1}, "Sb1": {"Vzz_1e21_V_per_m2": -5.14, "asymmetry": 0.09, "Vzz_axis": "along b (towards a neighbouring La)", "isotope": "121Sb", "quadrupole_coupling_size_MHz": 67.4, "highest_NQR_line_MHz": 20.2}, "Sb2": {"Vzz_1e21_V_per_m2": 3.62, "asymmetry": 0.08, "Vzz_axis": "along b (towards a neighbouring Y)", "isotope": "121Sb", "quadrupole_coupling_size_MHz": 47.5, "highest_NQR_line_MHz": 14.2}}}, "structure": {"cell": {"a": 4.453, "b": 6.321, "c": 13.353}, "sites": [["La", "2a", 0, 0, 0], ["Y", "4i", 0, 0, 0.3351], ["Sb", "2d", 0.5, 0, 0.5], ["Sb", "4j", 0.5, 0, 0.1739]], "relaxed_in": "r²SCAN+rVV10", "starting_structure": "a calculated one from the Alexandria database"}, "ground_state": {"method": "r²SCAN+rVV10", "program": "dft", "energy_above_hull_meV_per_atom": 16, "magnetic_order": "none"}, "notes_on_the_results": {"notes": ["By Löwdin's projections, Sb1's p orbital along the axis of Vzz holds 1.30 electrons, and the two across it 1.34 each on average; Sb2's p orbital along the axis of Vzz holds 1.33 electrons, and the two across it 1.32 each on average. These counts move charge from anions to cations, so they compare only between sites with like neighbours, and to about 0.03 electron. In our tests an imbalance of under 0.2 electron followed the gradient poorly.", "At La and Y, a coarser mesh of k-points may change the gradient by up to a quarter, or by 0.04 × 10²¹ V/m² where it is small.", "The remaining notes are on the crystal's structure and ground state.", "Another structure of this formula, one from OQMD in space group P-3m1, lies 9 meV per atom below the crystal."]}, "run_times": {"this_property": ["r²SCAN+rVV10 single point with electric field gradients, 2 runs (6 atoms): 9 s (960 k-points) and 13 s (1,944 k-points) on 16 vCPUs (AMD EPYC).", "r²SCAN+rVV10 single point (6 atoms, 480 k-points): 24 s on 4 vCPUs (AMD EPYC).", "Together these used 7.5 vCPU-minutes."]}}